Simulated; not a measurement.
{"formula": "Sc3Co2In3", "space_group": "Immm", "property": "altermagnetism and spin splitting", "method": {"name": "r²SCAN", "program": "dft", "known_error": "Its classing of a given order agreed with a second analysis for all 137 antiferromagnets in our tests, so it is as sure as the calculated order and structure."}, "notes": ["These values belong to the calculated collinear order, which may well not be the real one, and another order would have others.", "The remaining notes are on the crystal's structure and ground state.", "r²SCAN puts the magnetic metals Cr, Fe and Co too low in energy beside many of their compounds, so one that has been made can seem unstable, most of all where that element is among its competing phases.", "r²SCAN can give a metal moments that are too large, or that the real one lacks, and can choose the wrong order."], "caution": "The crystal's structure or ground state is in some doubt; see the notes after the results.", "structure": {"cell": {"a": 4.4, "b": 4.467, "c": 15.475}, "sites": [["Sc", "2a", 0, 0, 0], ["Sc", "4j", 0.5, 0, 0.348], ["Co", "4i", 0, 0, 0.244], ["In", "2c", 0.5, 0.5, 0], ["In", "4j", 0.5, 0, 0.1476]], "relaxed_in": "r²SCAN", "starting_structure": "a calculated one from the Alexandria database"}, "values": {"is_altermagnet": false, "largest_spin_moment_within_a_sphere_μB": 1.5}, "ground_state": {"method": "r²SCAN", "program": "dft", "energy_above_hull_meV_per_atom": 49, "magnetic_order": "antiferromagnetic", "kind_of_order_is_decided_in_this_method": false}, "notes_on_the_results": {"notes": ["In the calculated order, spins are parallel out to 7.05 Å, and opposed in all of the Co–Co pairs at 7.55 Å and in all at 7.92 Å. The real crystal's pattern can be another.", "It isn't an altermagnet, since a translation takes one spin's atoms to the other's, which makes the two spins' bands the same at every k-point. None of the orders that were searched is one.", "The remaining notes are on the crystal's structure and ground state.", "The crystal's relaxation moved far from the starting structure.", "The crystal's relaxation began in space group C2/m with 8 atoms in the primitive cell, and ended within 0.03 Å of the higher symmetry of space group Immm.", "The magnetic order is undecided, since the lowest states are too close to rank with confidence."]}}